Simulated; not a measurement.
{"formula": "Ga2SbAs", "space_group": "I-42d", "property": "point defect", "of": {"defect": "Mg on Ga's site"}, "method": {"name": "HSE06 supercell at one k-point, with the atoms held where r²SCAN+rVV10 left them after a search in PBEsol, and corrected for its size", "program": "VASP 6.6.1, with our DFT code for the band gap and the permittivities, and pydefect 0.10.1 for the correction", "known_error": "Only two deep acceptors' levels were checked, which were 0.06 and 0.13 eV deeper than measured."}, "notes": ["Charges from +1 to −1 were calculated, in a supercell of 48 atoms whose images lie 11.0 Å apart. There, at one mean-value k-point, away from Γ, VASP relaxed six defect structures with PBEsol, and then, with r²SCAN+rVV10, the best at each charge that the defect held. A relaxation stops, often at its first step in the second functional, once it is predicted to gain under 4 meV more in the first or 8 meV in the second, and that gain is counted. One that runs out of steps may have up to 50 meV left. The size correction (after Kumagai and Oba) uses a static permittivity of 15.0 to 15.2 by axis.", "Only the nearest neighbours are listed, so longer bonds may be left out.", "A shallow level's depth isn't the hybrid's own, since the model takes its mass and permittivity from the study in r²SCAN.", "The remaining notes are on the crystal's structure and ground state.", "Without spin–orbit coupling, a narrow gap in r²SCAN+rVV10 of a compound of Sb, Te, Hg or Tl can be too wide as well as too narrow.", "With spin–orbit coupling a gap in r²SCAN+rVV10 is usually too narrow, so it needn't be nearer the real one than the gap without."], "caution": "Some of these results are doubtful; see the notes after them.", "values": {"host_band_gap_eV": 1.07, "stable_charges": [0, -1], "transition_levels": [{"charges": "0/-1", "above_valence_band_eV": 0.01, "below_conduction_band_eV": 1.05, "kind": "shallow acceptor"}]}, "structure": {"cell": {"a": 5.88, "c": 11.717}, "sites": [["Ga", "8d", 0.2749, 0.25, 0.125], ["Sb", "4a", 0, 0, 0], ["As", "4b", 0, 0, 0.5]], "relaxed_in": "r²SCAN+rVV10", "starting_structure": "a calculated one from the Alexandria database"}, "ground_state": {"method": "r²SCAN+rVV10", "program": "our DFT code", "energy_above_hull_meV_per_atom": 17, "magnetic_order": "none"}, "notes_on_the_results": {"notes": ["VASP then ran HSE06 on two of the defect's structures and on the perfect cell, with the atoms held. Those are the states that were stable in r²SCAN or might become so, and the hybrid hasn't tested any other charge. The valence-band top is the perfect cell's highest level, moved by r²SCAN's step from its k-point to the true top, and the gap of 1.1 eV is HSE06's by our DFT code. These values leave out spin–orbit coupling, which narrows the ground state's gap by 0.15 eV.", "As the Fermi level rises through the gap, the defect's charge goes from 0 to −1. (0/−1) is shallow: no deeper state of its hole was found, and a hydrogen-like model with a calculated band mass of 0.25 free-electron masses binds it by roughly 0.015 eV. No positive state was found to be stable in the gap.", "Counting from the valence-band top, the study from r²SCAN+rVV10's energies, in the same gap, has (0/−1) shallow, about 0.015 eV from the valence-band top by a hydrogen-like model.", "At a charge of −1, it has 2 As at 2.53 Å and 2 Sb at 2.72 Å, where Ga had 2 As at 2.46 Å and 2 Sb at 2.63 Å.", "In HSE06 some of the charge is in a band at a charge of 0, so that state is left out.", "These further numbers aren't settled. A state at a charge of 0 isn't counted, since some of the charge is in a band. If it is counted, then by HSE06's own states, at 0 and −1, (0/−1) lies 0.08 eV above the valence-band top. The energy of so spread a hole depends on the cell. At its one k-point, the perfect crystal's highest filled level lies 0.23 eV below the valence-band top, and the hole gains up to 0.11 eV by exchange with itself."]}, "run_times": {"this_property": ["Our DFT code, r²SCAN single point, 2 runs (8 atoms): 12 s (200 k-points) and 13 s (75 k-points) on 4 vCPUs.", "Our DFT code, r²SCAN single point with band energies, 3 runs (8 atoms): from 8 s (5×5×5 k-mesh, bands at 4 k-points) to 15 s (147 k-points, bands at 3 k-points) on 4 vCPUs (Intel Xeon), summing to 37 s.", "Our DFT code, HSE06 single point with band energies (8 atoms, 75 k-points, bands at 2 k-points): 61 s on 16 vCPUs (AMD EPYC).", "Our DFT code, r²SCAN DFPT Γ-point phonons, permittivity and Born charges with their ground state (8 atoms, 200 k-points, further k-points of its own for the field's response): 78 s on 16 vCPUs (AMD EPYC).", "pydefect, finite-size charge corrections, 6 runs: 2 to 3 s each on 4 vCPUs, summing to 14 s.", "Its runs, timed or not, include those on the perfect crystal, and the semilocal search for the defect's structures."]}}